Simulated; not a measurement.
{"formula": "Rb2KPbF8", "space_group": "P2/m", "property": "effective masses", "method": {"name": "r²SCAN without spin–orbit coupling or phonons, as the bare bands' conductivity masses, averaged over each edge's carriers at 300 K", "program": "The DFT code and BoltzTraP2 26.3.1"}, "notes": ["A carrier's mass is the harmonic mean over directions.", "The distance to the next band is the least at one k-point, among the states within 0.1 eV of the edge.", "A density-of-states mass is that of one band with both spins which would hold as many carriers.", "The moments are held in their order, which a real crystal may have lost at 300 K. Another order, even of nearly the same energy, can halve or double a heavy mass.", "Values are capped at 50 mₑ. A heavier mass is only rough, and the interpolation's noise can make it far too light.", "Coordinates of k are in the reciprocal axes of the conventional cell.", "The remaining notes are on the crystal's structure and ground state.", "Where the moments lie on non-metals, the gap in r²SCAN can be far narrower than a hybrid functional's.", "r²SCAN can choose the wrong magnetic order, or give one to a crystal that really has none."], "caution": "Some of these results are doubtful; see the notes after them.", "values": {"electron_mass_mₑ": 15, "electron_masses_by_direction_mₑ": {"along c": 5.3, "normal to the bc plane": "over 50", "along b": "over 50"}, "electron_density_of_states_mass_mₑ": 10, "effective_density_of_conduction_states_at_300_K_per_cm3": 8e+20, "conduction_bottom_at": "zone-boundary point k = (0, 0, 0.5)", "distance_to_the_next_conduction_band_of_its_spin_eV": 2.03, "distance_to_the_conduction_bottom_of_the_other_spin_eV": 2.05, "hole_mass_mₑ": 32, "hole_masses_by_direction_mₑ": {"at 21° from a": 19, "along b": 43, "at 16° from [101]": "over 50"}, "hole_density_of_states_mass_mₑ": 14, "effective_density_of_valence_states_at_300_K_per_cm3": 1.3e+21, "valence_top_at": "zone-boundary point k = (0.5, 0.5, 0)", "distance_to_the_next_valence_band_of_its_spin_eV": 0.0, "distance_to_the_valence_top_of_the_other_spin_eV": 0.04}, "structure": {"cell": {"a": 4.975, "b": 8.099, "c": 5.867, "beta": 95.9}, "sites": [["Rb", "2i", 0, 0.2569, 0], ["K", "1g", 0.5, 0, 0.5], ["Pb", "1h", 0.5, 0.5, 0.5], ["F", "2m", 0.0109, 0, 0.6686], ["F", "2n", 0.125, 0.5, 0.311], ["F", "4o", 0.4213, 0.3066, 0.7207]], "relaxed_in": "r²SCAN", "starting_structure": "a calculated one from the Alexandria database"}, "ground_state": {"method": "r²SCAN", "program": "dft", "energy_above_hull_meV_per_atom": 50, "magnetic_order": "ferromagnetic", "kind_of_order_is_decided_in_this_method": false}, "notes_on_the_results": {"notes": ["Electrons, whose edge lies at the zone-boundary point k = (0, 0, 0.5): 5.28 mₑ along c, 340 normal to the bc plane and 390 along b, with a harmonic mean of 15.4. Their density-of-states mass, that of one band with both spins which would hold as many carriers as all their valleys do, is 10.1 mₑ. At the edge's own wavevector, the next band of its spin lies 2.41 eV higher. Among the states within 0.1 eV of the edge, that vertical distance falls to about 2.03 eV. The other spin's edge lies about 2.05 eV higher.", "Holes, whose edge lies at the zone-boundary point k = (0.5, 0.5, 0): 19.1 mₑ at 21° from a, 42.8 along b and 56 at 16° from [101], with a harmonic mean of 32.0. Their density-of-states mass, that of one band with both spins which would hold as many carriers as all their valleys do, is 14.1 mₑ. At the edge's own wavevector, the next band of its spin lies 0.17 eV lower. Among the states within 0.1 eV of the edge, that vertical distance falls to zero. The other spin's edge lies about 0.04 eV lower.", "The gap of these bands, 2.20 eV, is well under HSE06's, 4.07, so their edges may be other states than the real ones, or have other shapes.", "The remaining notes are on the crystal's structure and ground state.", "The magnetic order is undecided, since the lowest states are too close to rank with confidence."], "on_the_method": {"known_error": "We have no test on magnets or on bands as narrow as its electrons' and holes', whose masses depend strongly on the functional, and whose real carriers often hop as small polarons."}}, "run_times": {"this_property": ["r²SCAN single point with band energies, 5 runs (12 atoms, 192 k-points, spin-polarised): from 12 s (bands at 100 k-points) to 61 s (bands at 320 k-points) on 16 vCPUs, summing to 2.2 min.", "BoltzTraP2, band interpolation and Boltzmann transport (12 atoms, 17 bands, 422 irreducible k-points): 10 s on 4 vCPUs (Intel Xeon).", "Together these used 36 vCPU-minutes."]}}